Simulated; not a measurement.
{"formula": "Mg3Nb6O11", "space_group": "P-3m1", "property": "effective masses", "method": {"name": "r²SCAN without spin–orbit coupling or phonons, as the bare bands' conductivity masses, averaged over each edge's carriers at 300 K", "program": "The DFT code and BoltzTraP2 26.3.1"}, "notes": ["A carrier's mass is the harmonic mean over directions.", "The distance to the next band is the least at one k-point, among the states within 0.1 eV of the edge."], "caution": "Some of these results are doubtful; see the notes after them.", "structure": {"cell": {"a": 6.049, "c": 7.467}, "sites": [["Mg", "1a", 0, 0, 0], ["Mg", "2d", "1/3", "2/3", 0.0764], ["Nb", "6i", 0.1544, 0.8456, 0.653], ["O", "2d", "1/3", "2/3", 0.8124], ["O", "3f", 0.5, 0, 0.5], ["O", "6i", 0.1559, 0.8441, 0.1733]], "relaxed_in": "r²SCAN", "starting_structure": "a measured one from the Crystallography Open Database"}, "values": {"electron_mass_mₑ": 1.4, "electron_masses_by_direction_mₑ": {"in the ab plane": 1.4, "along c": 1.4}, "electron_density_of_states_mass_mₑ": 2.8, "effective_density_of_conduction_states_at_300_K_per_cm3": 1.2e+20, "conduction_bottom_at": "L", "distance_to_the_next_conduction_band_eV": 1.14, "hole_mass_mₑ": 2.1, "hole_masses_by_direction_mₑ": {"in the ab plane": 1.7, "along c": 4.0}, "hole_density_of_states_mass_mₑ": 3.2, "effective_density_of_valence_states_at_300_K_per_cm3": 1.5e+20, "valence_top_at": "Γ", "distance_to_the_next_valence_band_eV": 0.0}, "ground_state": {"method": "r²SCAN", "program": "dft", "energy_above_hull_meV_per_atom": 0, "magnetic_order": "none"}, "notes_on_the_results": {"notes": ["Two bands meet at the valence top.", "The gap of these bands, 0.50 eV, is well under HSE06's with spin–orbit coupling, 1.20, so their edges may be other states than the real ones, or have other shapes.", "The remaining notes are on the crystal's structure and ground state.", "At its size, the gap in r²SCAN is typically 20 to 40% too narrow, by our tests, and can be under half the real one."], "on_the_method": {"known_error": "These bands' gap is far from HSE06's, which our tests don't cover, and a light band's mass can then be off by a factor of two or more."}}, "run_times": {"this_property": ["r²SCAN single point with band energies, 5 runs (20 atoms, 5×5×5 k-mesh): from 8 s (bands at 38 k-points) to 37 s (bands at 320 k-points) on 16 vCPUs (Intel Xeon), summing to 2.1 min.", "BoltzTraP2, band interpolation and Boltzmann transport (20 atoms, 4 bands, 435 irreducible k-points): 5 s on 4 vCPUs (AMD EPYC).", "Together these used 34 vCPU-minutes."]}}